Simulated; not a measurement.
{"formula": "YCuW2O8", "space_group": "P-1", "property": "point defect", "of": {"defect": "Pm on Y's site"}, "method": {"name": "HSE06 supercell at one k-point, with the atoms held where r²SCAN left them after a search in PBEsol, and corrected for its size, with the 4f electrons of Pm held in the core, as many as Pm³⁺ has", "program": "VASP 6.6.1, with our DFT code for the band gap and the permittivities, and pydefect 0.10.1 for the correction", "known_error": "This sort of defect wasn't checked systematically, but donors' levels deeper than 0.1 eV were 0.3 eV from measured ones on average, and anion vacancies' 0.5 eV; any level at which the 4f shell of Pm gains or loses an electron is missing, and so is any charge that needs one."}, "notes": ["Charges from +2 to −2 were calculated, in a supercell of 72 atoms whose images lie 10.0 Å apart. There, at one mean-value k-point, away from Γ, VASP relaxed 17 defect structures with PBEsol, and then, with r²SCAN, the best at each charge that the defect held. A relaxation stops, often at its first step in the second functional, once it is predicted to gain under 4 meV more in the first or 8 meV in the second, and that gain is counted. One that runs out of steps may have up to 50 meV left. The size correction (after Kumagai and Oba) uses a static permittivity of 12 to 23 by axis.", "The 4f electrons of Pm are held in the core, so any band edge, level or trapping that they would bring is left out.", "An electron that might trap itself beside it wasn't sought. Only the nearest neighbours are listed, so longer bonds may be left out.", "The remaining notes are on the crystal's structure and ground state.", "A real form can lie above another if it is made at high pressure or temperature. DFT can also misrank two forms, as r²SCAN puts rutile above anatase, and hcp Co above bcc.", "r²SCAN binds monovalent Cu in oxides too weakly against divalent Cu and the metal, by about 0.1 eV for each Cu atom in our test against measurement. So it makes Cu₂O unstable against CuO and Cu, though the real one is stable.", "r²SCAN puts Cu's and Ag's filled d levels too high, so such a compound's gap is typically 0.8 to 1.5 eV too narrow, and can close."], "caution": "Some of these results are doubtful; see the notes after them.", "values": {"host_band_gap_eV": 2.36, "stable_charges": null, "transition_levels": [{"charges": "+1/0", "above_valence_band_eV": null, "below_conduction_band_eV": null}]}, "structure": {"cell": {"a": 4.999, "b": 6.013, "c": 6.038, "alpha": 109.62, "beta": 91.91, "gamma": 113.13}, "sites": [["Y", "1a", 0, 0, 0], ["Cu", "1f", 0.5, 0, 0.5], ["W", "2i", 0.2439, 0.4799, 0.6714], ["O", "2i", 0.007, 0.255, 0.7868], ["O", "2i", 0.0323, 0.6935, 0.6685], ["O", "2i", 0.457, 0.2958, 0.5242], ["O", "2i", 0.4906, 0.2662, 0.0717]], "relaxed_in": "r²SCAN", "starting_structure": "a calculated one from the Materials Project"}, "ground_state": {"method": "r²SCAN", "program": "our DFT code", "energy_above_hull_meV_per_atom": 21, "magnetic_order": "none"}, "notes_on_the_results": {"notes": ["VASP then ran HSE06 on two of the defect's structures and on the perfect cell, with the atoms held. Those are the states that were stable in r²SCAN or might become so, and the hybrid hasn't tested any other charge. The valence-band top is the perfect cell's highest level, moved by r²SCAN's step from its k-point to the true top, and the gap of 2.4 eV is HSE06's by our DFT code. These values leave out spin–orbit coupling, which narrows the ground state's gap by 0.03 eV.", "The study in r²SCAN has these doubts. A hole traps itself beside it by 0.35 eV, and in the perfect crystal by 0.26 eV, so the defect hardly binds it, and the energy and levels at a charge of +1 aren't counted. The hybrid ran only on its structures, so a level beside a charge of +1 isn't settled here either.", "A carrier is widely spread in the hybrid. In so small a cell its exchange with itself and the size correction then make its level too deep, so that isn't settled.", "As the Fermi level rises through the gap, the defect's charge seems to go from +1 to 0. (+1/0) isn't settled, and came out 0.41 eV above the valence-band top and 1.95 eV below the conduction-band bottom. No negative state was found to be stable in the gap.", "Counting from the valence-band top, the study from r²SCAN's energies, in the same gap, has (+1/0) at 0.35 eV. That study's energy at a charge of +1 isn't plain r²SCAN's, whose self-interaction tends to spread a carrier. The trapped hole's energy is taken from its orbital, as calculated in the same structure without that carrier. Not all of that study's levels are settled.", "At a charge of 0, it has 6 O at 2.32 to 2.43 Å, where Y had 6 O at 2.27 to 2.30 Å. At a charge of +1, with one unpaired electron and 72% of the atoms' spin on one Cu, it has 6 O at 2.31 to 2.44 Å, where Y had 6 O at 2.27 to 2.30 Å, and lies 0.3 Å off the site.", "At a charge of +1, HSE06 leaves a force of 1.3 eV/Å, net of any in the perfect cell, on an atom, so that state might gain up to some tenths of an eV by relaxing. At a charge of +1 a carrier has a wide orbital, which in so small a cell gains up to 0.14 eV too much by exchange with itself, so it may be bound that much less. With self-interaction taken out, the study in r²SCAN traps a hole 0.35 eV from the valence-band top, at a charge of +1. Methods can differ by half an eV or more on such a carrier, even on one structure.", "The remaining notes are on the crystal's structure and ground state.", "Another structure of this formula, a measured one (COD 2002699) in space group P2/c, lies 6 meV per atom below the crystal."]}, "run_times": {"this_property": ["Our DFT code, r²SCAN single point (12 atoms, 64 k-points): 11 s on 4 vCPUs (Intel Xeon).", "Our DFT code, HSE06 single point with band energies (12 atoms, 120 k-points, bands at 4 k-points): 2.4 min on 16 vCPUs (Intel Xeon).", "Our DFT code, r²SCAN single point with band energies (12 atoms, 150 k-points, bands at 4 k-points): 19 s on 4 vCPUs (Intel Xeon).", "Our DFT code, r²SCAN DFPT Γ-point phonons, permittivity and Born charges with their ground state (12 atoms, 120 k-points, further k-points of its own for the field's response): 53 s on 16 vCPUs (AMD EPYC).", "pydefect, finite-size charge corrections, 25 runs: 1 to 6 s each on 4 vCPUs, summing to 74 s.", "Its runs, timed or not, include those on the perfect crystal, and the semilocal search for the defect's structures."]}}